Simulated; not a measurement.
{"material": "amorphous In₀.₆Ti₀.₄O₁.₇ on GaN", "family": "amorphous insulators on GaN and silicon carbide", "design": {"channel": "GaN", "host": "In", "guest": "Ti", "share": 0.4, "nitrogen": 0}, "what": "one cell of amorphous In₀.₆Ti₀.₄O₁.₇", "formula": "In24Ti16O68", "method": "Quenched from the melt with the learned potential PET-MAD, which also gave the vibrations, and relaxed with its cell in r²SCAN (our DFT code). The gap with vibrations is from one snapshot, so its difference from the gap at rest is noisy. A gap is at Γ. It passes over one filled level for every 20 anions, and up to as many empty ones that are spread over fewer than ten atoms. The optical permittivity is from r²SCAN in VASP.", "check_against_measurements": {"summary": "Barriers for holes were compared with 18 photoemission values from three groups, mostly of simple oxides on GaN. A change of insulator within one group's values was 0.63 eV off, against 1.03 eV for predicting no change, but among the metal oxides alone it was hardly better than predicting no change. Barriers for electrons failed the same check (1.6 eV off, no better than no change), and oxynitrides, the interface's own dipole and the other properties are unchecked.", "properties": {"barrier for holes": {"bar": "missed, with an error in a change of 0.63 eV, where 0.5 was allowed and predicting no change gives 1.03", "least_change_taken_as_resolved": "0.65 eV"}}, "failed": {"barrier for electrons": "an error in a change of 1.63 eV, against a bar of 0.50 and 1.60 for predicting no change"}}, "known_limit": "Against 12 measured cases on GaN and SiC, ten of this method's conduction edges were within about 0.8 eV, as often high as low. MgO's was about 3 eV too low, and that of an oxide of Al and Ti 1.5 eV too high. So a change in the barrier for electrons between insulators was no better than predicting none.", "caveats": ["By our own rule, a cell is partly crystallised if its cations' strongest Bragg peak is over half a perfect crystal's. Glassy ones have 0.15 to 0.4 of it, and some lie between.", "The hybrid's gaps of these glasses can miss those of real films by about 2 eV either way. Silica's is 9.9 eV against a measured 8.9 (Afanas'ev and Stesmans, 2000), and MgO's barriers on GaN are 2.3 eV for holes and 0.1 for electrons, against a measured 1.2 and 2.8 (Supardan and colleagues, 2019)."], "quench_ps": 14.4, "partly_crystallised": false, "density_g_cm3": 5.503, "optical_permittivity_zz": 4.424, "gap_ev": {"r2scan": 2.727, "hse06": 3.753, "dielectric_dependent_pbe0": 4.271, "dielectric_dependent_pbe0_with_vibrations": 4.083}, "cations": {"In": {"anions_around": 5.583, "median_bond_angstrom": 2.152}, "Ti": {"anions_around": 5.562, "median_bond_angstrom": 1.936}}, "largest_force_left_ev_angstrom": 0.038, "structure_from_learned_potential": {"lattice_angstrom": [[11.199, 0.0, 0.0], [0.0, 11.199, 0.0], [0.0, 0.0, 11.199]], "sites_fractional": [["Ti", 0.7703, 0.243, 0.8881], ["O", 0.034, 0.8252, 0.1694], ["O", 0.2158, 0.026, 0.297], ["Ti", 0.9397, 0.9005, 0.0557], ["In", 0.2807, 0.7293, 0.8263], ["Ti", 0.2896, 0.0494, 0.1543], ["O", 0.05, 0.6691, 0.3581], ["In", 0.9934, 0.3773, 0.3798], ["In", 0.016, 0.1806, 0.1024], ["O", 0.1438, 0.1175, 0.8035], ["In", 0.3707, 0.5716, 0.6105], ["O", 0.3738, 0.9142, 0.1512], ["O", 0.2649, 0.787, 0.408], ["In", 0.8577, 0.9953, 0.4884], ["In", 0.9905, 0.8795, 0.7117], ["In", 0.8243, 0.4388, 0.6434], ["Ti", 0.0477, 0.437, 0.9944], ["O", 0.0034, 0.014, 0.3804], ["In", 0.4142, 0.7953, 0.2911], ["O", 0.7503, 0.1249, 0.4022], ["O", 0.0115, 0.2284, 0.4973], ["O", 0.6855, 0.922, 0.4945], ["O", 0.3864, 0.4314, 0.2022], ["Ti", 0.1905, 0.9932, 0.8979], ["O", 0.993, 0.472, 0.5652], ["O", 0.633, 0.6595, 0.3519], ["In", 0.9961, 0.6417, 0.1668], ["O", 0.9502, 0.6908, 0.9833], ["O", 0.6179, 0.7709, 0.8954], ["O", 0.5478, 0.7466, 0.1661], ["O", 0.9697, 0.4592, 0.1418], ["O", 0.7956, 0.8122, 0.3227], ["O", 0.8035, 0.6187, 0.1663], ["O", 0.4037, 0.6598, 0.9485], ["Ti", 0.7079, 0.0476, 0.09], ["O", 0.4749, 0.9114, 0.4214], ["O", 0.1827, 0.5865, 0.5479], ["O", 0.5122, 0.5078, 0.713], ["O", 0.6997, 0.3869, 0.918], ["In", 0.2634, 0.2652, 0.8623], ["O", 0.672, 0.2055, 0.0839], ["O", 0.8756, 0.8037, 0.5478], ["O", 0.4016, 0.0006, 0.6613], ["Ti", 0.1242, 0.1287, 0.4186], ["In", 0.2567, 0.8811, 0.5834], ["O", 0.2509, 0.5546, 0.7662], ["O", 0.153, 0.5522, 0.0361], ["Ti", 0.7363, 0.7307, 0.4685], ["O", 0.5693, 0.3286, 0.3215], ["In", 0.4825, 0.0705, 0.8264], ["O", 0.5289, 0.1467, 0.464], ["O", 0.0141, 0.67, 0.7043], ["In", 0.2636, 0.3185, 0.2751], ["O", 0.6073, 0.4658, 0.1342], ["O", 0.1961, 0.0568, 0.5465], ["Ti", 0.9906, 0.6732, 0.5254], ["O", 0.1448, 0.3427, 0.7181], ["O", 0.8903, 0.044, 0.1279], ["O", 0.0242, 0.9284, 0.9197], ["O", 0.3972, 0.248, 0.7281], ["O", 0.3256, 0.8869, 0.9132], ["O", 0.864, 0.2833, 0.7532], ["In", 0.3358, 0.539, 0.0633], ["O", 0.6251, 0.7145, 0.5963], ["O", 0.3704, 0.1894, 0.1804], ["O", 0.1522, 0.4651, 0.3282], ["O", 0.8342, 0.6019, 0.4938], ["O", 0.8193, 0.359, 0.3161], ["In", 0.533, 0.8771, 0.6047], ["In", 0.4773, 0.8259, 0.0127], ["In", 0.5116, 0.3019, 0.1211], ["Ti", 0.6963, 0.2812, 0.4078], ["O", 0.5837, 0.9836, 0.9818], ["O", 0.6261, 0.0065, 0.2254], ["In", 0.1019, 0.8632, 0.3413], ["Ti", 0.9092, 0.6525, 0.8361], ["O", 0.2605, 0.2449, 0.44], ["In", 0.0193, 0.1963, 0.685], ["O", 0.1406, 0.3054, 0.0019], ["In", 0.6157, 0.6465, 0.769], ["O", 0.0042, 0.4943, 0.841], ["O", 0.1709, 0.8715, 0.7581], ["O", 0.1487, 0.0484, 0.0619], ["In", 0.371, 0.1621, 0.5623], ["Ti", 0.229, 0.6043, 0.3749], ["O", 0.8952, 0.2925, 0.0106], ["In", 0.783, 0.4192, 0.1238], ["O", 0.6174, 0.1996, 0.8238], ["O", 0.7873, 0.0591, 0.9183], ["O", 0.7812, 0.5643, 0.7735], ["O", 0.2971, 0.6513, 0.2282], ["O", 0.6267, 0.9601, 0.7451], ["O", 0.3889, 0.5525, 0.4285], ["O", 0.8377, 0.8094, 0.8047], ["Ti", 0.7165, 0.913, 0.8678], ["O", 0.3836, 0.7534, 0.6613], ["O", 0.6973, 0.3588, 0.5463], ["O", 0.0825, 0.8244, 0.5379], ["In", 0.5297, 0.3622, 0.8216], ["Ti", 0.7149, 0.7452, 0.2024], ["In", 0.533, 0.5116, 0.3047], ["O", 0.7756, 0.8586, 0.0652], ["O", 0.4041, 0.3695, 0.9624], ["O", 0.335, 0.105, 0.9389], ["Ti", 0.6002, 0.0243, 0.3881], ["O", 0.9239, 0.0393, 0.6558], ["O", 0.0873, 0.2391, 0.2653], ["Ti", 0.1094, 0.4993, 0.6969]]}, "structure_after_r2scan": {"lattice_angstrom": [[11.119, -0.026, 0.336], [-0.026, 11.463, -0.05], [0.336, -0.05, 10.925]], "sites_fractional": [["Ti", 0.7666, 0.2362, 0.9267], ["O", 0.0399, 0.8339, 0.1605], ["O", 0.2234, 0.0319, 0.2857], ["Ti", 0.9408, 0.8925, 0.0501], ["In", 0.273, 0.7262, 0.8197], ["Ti", 0.302, 0.0519, 0.1334], ["O", 0.0638, 0.6839, 0.3439], ["In", 0.9952, 0.3742, 0.414], ["In", 0.0133, 0.1744, 0.1127], ["O", 0.1596, 0.1174, 0.7997], ["In", 0.3615, 0.5703, 0.5933], ["O", 0.3917, 0.9236, 0.1534], ["O", 0.2813, 0.7842, 0.3838], ["In", 0.8605, 0.0053, 0.4982], ["In", 0.9999, 0.8781, 0.7068], ["In", 0.8201, 0.4187, 0.7274], ["Ti", 0.0467, 0.4421, 0.9955], ["O", 0.0114, 0.0108, 0.3817], ["In", 0.4506, 0.8159, 0.2974], ["O", 0.7515, 0.1294, 0.4139], ["O", 0.0187, 0.2173, 0.5095], ["O", 0.6942, 0.9165, 0.4785], ["O", 0.3938, 0.4291, 0.1834], ["Ti", 0.1892, 0.989, 0.896], ["O", 0.9655, 0.4449, 0.5993], ["O", 0.6079, 0.6904, 0.3435], ["In", 0.9583, 0.6643, 0.1878], ["O", 0.9484, 0.7103, 0.991], ["O", 0.5802, 0.8151, 0.8264], ["O", 0.5401, 0.7341, 0.1393], ["O", 0.9749, 0.485, 0.1477], ["O", 0.8183, 0.7802, 0.2987], ["O", 0.7733, 0.6051, 0.1501], ["O", 0.4244, 0.6539, 0.9155], ["Ti", 0.7094, 0.0335, 0.0948], ["O", 0.4683, 0.9339, 0.4448], ["O", 0.1457, 0.582, 0.54], ["O", 0.5004, 0.5038, 0.6909], ["O", 0.7015, 0.3813, 0.8831], ["In", 0.2625, 0.2647, 0.862], ["O", 0.6761, 0.1871, 0.1021], ["O", 0.8794, 0.8095, 0.5445], ["O", 0.4103, 0.9927, 0.6738], ["Ti", 0.132, 0.126, 0.4126], ["In", 0.2769, 0.879, 0.5666], ["O", 0.2385, 0.5633, 0.7478], ["O", 0.1678, 0.5388, 0.9868], ["Ti", 0.7572, 0.7308, 0.4633], ["O", 0.5812, 0.394, 0.411], ["In", 0.4866, 0.0744, 0.8238], ["O", 0.5395, 0.168, 0.4634], ["O", 0.0038, 0.6746, 0.7095], ["In", 0.2645, 0.3214, 0.2674], ["O", 0.62, 0.4248, 0.1489], ["O", 0.2097, 0.0483, 0.5379], ["Ti", 0.0059, 0.6806, 0.5211], ["O", 0.1434, 0.3489, 0.731], ["O", 0.8844, 0.0363, 0.1263], ["O", 0.0219, 0.9374, 0.9095], ["O", 0.4047, 0.2325, 0.7209], ["O", 0.2956, 0.8649, 0.9389], ["O", 0.8797, 0.2548, 0.7961], ["In", 0.3447, 0.5316, 0.0358], ["O", 0.6387, 0.7127, 0.5925], ["O", 0.3749, 0.1929, 0.1659], ["O", 0.1484, 0.4591, 0.3308], ["O", 0.8623, 0.6095, 0.4648], ["O", 0.8207, 0.3551, 0.3576], ["In", 0.5492, 0.8725, 0.6196], ["In", 0.469, 0.8262, 0.9978], ["In", 0.5128, 0.2941, 0.0733], ["Ti", 0.6781, 0.2882, 0.461], ["O", 0.587, 0.9768, 0.9797], ["O", 0.626, 0.9776, 0.2369], ["In", 0.1212, 0.8706, 0.3261], ["Ti", 0.8926, 0.6679, 0.8446], ["O", 0.2677, 0.239, 0.4327], ["In", 0.0284, 0.1891, 0.6963], ["O", 0.1273, 0.3014, 0.0057], ["In", 0.5842, 0.643, 0.7694], ["O", 0.9746, 0.4977, 0.8489], ["O", 0.1807, 0.8731, 0.7493], ["O", 0.1446, 0.0445, 0.0628], ["In", 0.3714, 0.1474, 0.5551], ["Ti", 0.2247, 0.6066, 0.3401], ["O", 0.8819, 0.2937, 0.0436], ["In", 0.797, 0.4106, 0.1767], ["O", 0.5824, 0.2094, 0.8958], ["O", 0.7834, 0.0652, 0.9196], ["O", 0.7588, 0.5887, 0.7966], ["O", 0.2803, 0.6374, 0.191], ["O", 0.653, 0.006, 0.72], ["O", 0.3731, 0.5593, 0.4087], ["O", 0.8341, 0.8204, 0.8084], ["Ti", 0.7126, 0.9333, 0.8466], ["O", 0.3853, 0.747, 0.6473], ["O", 0.6914, 0.3266, 0.6229], ["O", 0.0966, 0.8233, 0.5304], ["In", 0.5418, 0.3493, 0.7745], ["Ti", 0.7041, 0.7405, 0.1869], ["In", 0.5292, 0.52, 0.2927], ["O", 0.7696, 0.8554, 0.063], ["O", 0.4019, 0.3751, 0.9344], ["O", 0.333, 0.0918, 0.9444], ["Ti", 0.6142, 0.0321, 0.3951], ["O", 0.9299, 0.0351, 0.6649], ["O", 0.0872, 0.2368, 0.2722], ["Ti", 0.0915, 0.4978, 0.7]]}, "run_times": ["r²SCAN and HSE06 on the channel's crystal in our DFT code (4 atoms): 11 s on 16 vCPUs (Intel Xeon).", "melt, quench and vibrations of the glass with PET-MAD, 6 runs (108 atoms): 738 to 2,748 s each on 4 vCPUs (AMD EPYC, Intel Xeon).", "r²SCAN relaxation of the glass in our DFT code, 6 runs (108 atoms): 266 to 1,177 s each on 16 vCPUs (Intel Xeon).", "levels of the glass in our DFT code, once with HSE06 and twice with dielectric-dependent PBE0, 6 runs (108 atoms): 435 to 688 s each on 16 vCPUs (Intel Xeon).", "melt and quench of the insulator on the channel with PET-MAD, 10 runs (293 atoms): 1,231 to 5,311 s each on 16 vCPUs (AMD EPYC).", "r²SCAN relaxation of the stack in our DFT code, 10 runs (383 atoms): 418 to 805 s each on 16 vCPUs (Intel Xeon)."]}